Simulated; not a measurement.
{"formula": "Ba3PtAl10O20", "space_group": "C2/m", "property": "shifts of the vibrations at Γ with pressure", "method": {"name": "harmonic modes at Γ, from force constants by perturbation theory in r²SCAN, in cells with 2% less and more volume, with the shape and atoms relaxed", "program": "The DFT code, with our own scripts for the modes and their slopes", "known_error": "In our tests on 14 insulators without moments, half of 62 measured slopes, all under 10 cm⁻¹ per GPa, were met within 0.4, and nine in ten within 1.1."}, "notes": ["A Grüneisen parameter is −d ln ν/d ln V, and a slope is that times the frequency over the bulk modulus, both at zero pressure and 0 K.", "In our tests, two codes' Grüneisen parameters differed by up to 0.15 for lines above 170 cm⁻¹, and mostly by up to 0.4 for those from 90 to 150, and none under 90 was compared. For a line near 90 cm⁻¹ that pressure softens fast, they were −5.9 and −4.4.", "Polar modes are taken at their transverse frequencies.", "The cell's angles change too, so the axes' changes needn't add up to the volume's.", "The values leave out spin–orbit coupling.", "The remaining notes are on the crystal's structure and ground state.", "In our tests on compounds of Rh, Ir, Pd, Pt or Au with oxygen or a halogen, the gap in r²SCAN was typically 30 to 50% narrower than HSE06's, which may itself be too wide."], "values": {"highest_mode_slope_cm-1_per_GPa": 5.3, "highest_mode_gruneisen_parameter": 0.74, "least_gruneisen_parameter_of_modes_from_50_cm-1": -0.3, "modes": [{"frequency_cm-1": 67, "symmetry": "Au", "allowed_in": "infrared", "gruneisen_parameter": -0.3, "slope_cm-1_per_GPa": -0.2, "kinetic_energy_and_motion": "Ba 83%"}, {"frequency_cm-1": 71, "symmetry": "Ag", "allowed_in": "Raman", "gruneisen_parameter": 3.2, "slope_cm-1_per_GPa": 1.7, "kinetic_energy_and_motion": "Ba 98%"}, {"frequency_cm-1": 78, "symmetry": "Bu", "allowed_in": "infrared", "gruneisen_parameter": 3.6, "slope_cm-1_per_GPa": 2.1, "kinetic_energy_and_motion": "Ba 84%"}, {"frequency_cm-1": 79, "symmetry": "Bg", "allowed_in": "Raman", "gruneisen_parameter": 1.0, "slope_cm-1_per_GPa": 0.6, "kinetic_energy_and_motion": "Ba 87%"}, {"frequency_cm-1": 81, "symmetry": "Bu", "allowed_in": "infrared", "gruneisen_parameter": 3.0, "slope_cm-1_per_GPa": 1.9, "kinetic_energy_and_motion": "Ba 74%"}, {"frequency_cm-1": 98, "symmetry": "Au", "allowed_in": "infrared", "gruneisen_parameter": 2.0, "slope_cm-1_per_GPa": 1.5, "kinetic_energy_and_motion": "Ba 61%, O 18%"}, {"frequency_cm-1": 101, "symmetry": "Bu", "allowed_in": "infrared", "gruneisen_parameter": 0.1, "slope_cm-1_per_GPa": 0.1, "kinetic_energy_and_motion": "Ba 48%, Pt 22%, O 21%"}, {"frequency_cm-1": 120, "symmetry": "Ag", "allowed_in": "Raman", "gruneisen_parameter": 1.6, "slope_cm-1_per_GPa": 1.5, "kinetic_energy_and_motion": "Ba 92%"}, {"frequency_cm-1": 129, "symmetry": "Bu", "allowed_in": "infrared", "gruneisen_parameter": 1.0, "slope_cm-1_per_GPa": 0.9, "kinetic_energy_and_motion": "O 39%, Ba 26%, Al 18%"}, {"frequency_cm-1": 143, "symmetry": "Au", "allowed_in": "infrared", "gruneisen_parameter": 1.0, "slope_cm-1_per_GPa": 1.1, "kinetic_energy_and_motion": "O 53%, Al 17%, Pt 16%"}, {"frequency_cm-1": 146, "symmetry": "Bu", "allowed_in": "infrared", "gruneisen_parameter": 2.2, "slope_cm-1_per_GPa": 2.4, "kinetic_energy_and_motion": "Ba 68%"}, {"frequency_cm-1": 154, "symmetry": "Ag", "allowed_in": "Raman", "gruneisen_parameter": 1.1, "slope_cm-1_per_GPa": 1.3, "kinetic_energy_and_motion": "O 67%, Al 32%"}, {"frequency_cm-1": 164, "symmetry": "Au", "allowed_in": "infrared", "gruneisen_parameter": 0.8, "slope_cm-1_per_GPa": 1.0, "kinetic_energy_and_motion": "O 53%, Al 41%"}, {"frequency_cm-1": 170, "symmetry": "Bu", "allowed_in": "infrared", "gruneisen_parameter": 1.38, "slope_cm-1_per_GPa": 1.8, "kinetic_energy_and_motion": "O 34%, Pt 28%, Al 21%"}, {"frequency_cm-1": 172, "symmetry": "Bg", "allowed_in": "Raman", "gruneisen_parameter": 1.03, "slope_cm-1_per_GPa": 1.4, "kinetic_energy_and_motion": "O 78%, Al 16%"}, {"frequency_cm-1": 178, "symmetry": "Bg", "allowed_in": "Raman", "gruneisen_parameter": 0.55, "slope_cm-1_per_GPa": 0.8, "kinetic_energy_and_motion": "O 71%, Al 27%"}, {"frequency_cm-1": 181, "symmetry": "Ag", "allowed_in": "Raman", "gruneisen_parameter": 0.78, "slope_cm-1_per_GPa": 1.1, "kinetic_energy_and_motion": "O 79%, Al 19%"}, {"frequency_cm-1": 195, "symmetry": "Bg", "allowed_in": "Raman", "gruneisen_parameter": 0.93, "slope_cm-1_per_GPa": 1.4, "kinetic_energy_and_motion": "O 57%, Al 40%"}, {"frequency_cm-1": 198, "symmetry": "Bu", "allowed_in": "infrared", "gruneisen_parameter": 0.21, "slope_cm-1_per_GPa": 0.3, "kinetic_energy_and_motion": "O 72%"}, {"frequency_cm-1": 202, "symmetry": "Au", "allowed_in": "infrared", "gruneisen_parameter": 0.33, "slope_cm-1_per_GPa": 0.5, "kinetic_energy_and_motion": "O 63%, Al 29%"}, {"frequency_cm-1": 209, "symmetry": "Ag", "allowed_in": "Raman", "gruneisen_parameter": 0.91, "slope_cm-1_per_GPa": 1.4, "kinetic_energy_and_motion": "O 62%, Al 33%"}, {"frequency_cm-1": 216, "symmetry": "Bg", "allowed_in": "Raman", "gruneisen_parameter": 0.02, "slope_cm-1_per_GPa": 0.0, "kinetic_energy_and_motion": "Al 51%, O 49%"}, {"frequency_cm-1": 228, "symmetry": "Bg", "allowed_in": "Raman", "gruneisen_parameter": 0.67, "slope_cm-1_per_GPa": 1.2, "kinetic_energy_and_motion": "O 73%, Al 27%"}, {"frequency_cm-1": 238, "symmetry": "Bu", "allowed_in": "infrared", "gruneisen_parameter": 0.38, "slope_cm-1_per_GPa": 0.7, "kinetic_energy_and_motion": "O 85%"}, {"frequency_cm-1": 241, "symmetry": "Ag", "allowed_in": "Raman", "gruneisen_parameter": 0.83, "slope_cm-1_per_GPa": 1.5, "kinetic_energy_and_motion": "O 73%, Al 27%"}, {"frequency_cm-1": 247, "symmetry": "Au", "allowed_in": "infrared", "gruneisen_parameter": 0.17, "slope_cm-1_per_GPa": 0.3, "kinetic_energy_and_motion": "O 46%, Al 31%, Pt 23%"}, {"frequency_cm-1": 267, "symmetry": "Au", "allowed_in": "infrared", "gruneisen_parameter": 0.26, "slope_cm-1_per_GPa": 0.5, "kinetic_energy_and_motion": "O 79%, Al 19%"}, {"frequency_cm-1": 273, "symmetry": "Bg", "allowed_in": "Raman", "gruneisen_parameter": -0.15, "slope_cm-1_per_GPa": -0.3, "kinetic_energy_and_motion": "O 50%, Al 50%"}, {"frequency_cm-1": 274, "symmetry": "Bu", "allowed_in": "infrared", "gruneisen_parameter": 0.83, "slope_cm-1_per_GPa": 1.7, "kinetic_energy_and_motion": "O 71%, Al 23%"}, {"frequency_cm-1": 277, "symmetry": "Ag", "allowed_in": "Raman", "gruneisen_parameter": 0.8, "slope_cm-1_per_GPa": 1.7, "kinetic_energy_and_motion": "O 58%, Al 40%"}, {"frequency_cm-1": 282, "symmetry": "Bg", "allowed_in": "Raman", "gruneisen_parameter": 0.3, "slope_cm-1_per_GPa": 0.6, "kinetic_energy_and_motion": "O 54%, Al 46%"}, {"frequency_cm-1": 298, "symmetry": "Bu", "allowed_in": "infrared", "gruneisen_parameter": 0.36, "slope_cm-1_per_GPa": 0.8, "kinetic_energy_and_motion": "O 82%"}, {"frequency_cm-1": 299, "symmetry": "Ag", "allowed_in": "Raman", "gruneisen_parameter": 0.23, "slope_cm-1_per_GPa": 0.5, "kinetic_energy_and_motion": "O 84%, Al 16%"}, {"frequency_cm-1": 305, "symmetry": "Au", "allowed_in": "infrared", "gruneisen_parameter": 0.93, "slope_cm-1_per_GPa": 2.2, "kinetic_energy_and_motion": "O 61%, Al 39%"}, {"frequency_cm-1": 325, "symmetry": "Bu", "allowed_in": "infrared", "gruneisen_parameter": 0.52, "slope_cm-1_per_GPa": 1.3, "kinetic_energy_and_motion": "O 49%, Al 41%"}, {"frequency_cm-1": 331, "symmetry": "Bg", "allowed_in": "Raman", "gruneisen_parameter": 0.81, "slope_cm-1_per_GPa": 2.0, "kinetic_energy_and_motion": "O 66%, Al 34%"}, {"frequency_cm-1": 336, "symmetry": "Bu", "allowed_in": "infrared", "gruneisen_parameter": 0.23, "slope_cm-1_per_GPa": 0.6, "kinetic_energy_and_motion": "O 75%, Al 23%"}, {"frequency_cm-1": 348, "symmetry": "Au", "allowed_in": "infrared", "gruneisen_parameter": 0.24, "slope_cm-1_per_GPa": 0.6, "kinetic_energy_and_motion": "O 63%, Al 36%"}, {"frequency_cm-1": 348, "symmetry": "Ag", "allowed_in": "Raman", "gruneisen_parameter": 0.96, "slope_cm-1_per_GPa": 2.5, "kinetic_energy_and_motion": "O 60%, Al 40%"}, {"frequency_cm-1": 354, "symmetry": "Bg", "allowed_in": "Raman", "gruneisen_parameter": 1.6, "slope_cm-1_per_GPa": 4.3, "kinetic_energy_and_motion": "O 60%, Al 40%; stretches Al–O"}, {"frequency_cm-1": 355, "symmetry": "Ag", "allowed_in": "Raman", "gruneisen_parameter": 0.57, "slope_cm-1_per_GPa": 1.6, "kinetic_energy_and_motion": "O 83%, Al 17%"}, {"frequency_cm-1": 359, "symmetry": "Au", "allowed_in": "infrared", "gruneisen_parameter": 0.31, "slope_cm-1_per_GPa": 0.8, "kinetic_energy_and_motion": "Al 55%, O 38%"}, {"frequency_cm-1": 362, "symmetry": "Bu", "allowed_in": "infrared", "gruneisen_parameter": 0.67, "slope_cm-1_per_GPa": 1.8, "kinetic_energy_and_motion": "O 77%, Al 22%"}, {"frequency_cm-1": 371, "symmetry": "Bu", "allowed_in": "infrared", "gruneisen_parameter": 0.76, "slope_cm-1_per_GPa": 2.2, "kinetic_energy_and_motion": "O 91%"}, {"frequency_cm-1": 376, "symmetry": "Au", "allowed_in": "infrared", "gruneisen_parameter": 0.51, "slope_cm-1_per_GPa": 1.5, "kinetic_energy_and_motion": "O 85%"}, {"frequency_cm-1": 377, "symmetry": "Ag", "allowed_in": "Raman", "gruneisen_parameter": 0.38, "slope_cm-1_per_GPa": 1.1, "kinetic_energy_and_motion": "O 68%, Al 32%"}, {"frequency_cm-1": 383, "symmetry": "Bu", "allowed_in": "infrared", "gruneisen_parameter": 0.37, "slope_cm-1_per_GPa": 1.1, "kinetic_energy_and_motion": "Al 45%, O 45%"}, {"frequency_cm-1": 394, "symmetry": "Bg", "allowed_in": "Raman", "gruneisen_parameter": 0.6, "slope_cm-1_per_GPa": 1.8, "kinetic_energy_and_motion": "Al 53%, O 47%"}, {"frequency_cm-1": 403, "symmetry": "Au", "allowed_in": "infrared", "gruneisen_parameter": 0.48, "slope_cm-1_per_GPa": 1.5, "kinetic_energy_and_motion": "O 50%, Al 49%"}, {"frequency_cm-1": 405, "symmetry": "Ag", "allowed_in": "Raman", "gruneisen_parameter": 0.64, "slope_cm-1_per_GPa": 2.0, "kinetic_energy_and_motion": "Al 63%, O 37%"}, {"frequency_cm-1": 420, "symmetry": "Bg", "allowed_in": "Raman", "gruneisen_parameter": 0.74, "slope_cm-1_per_GPa": 2.4, "kinetic_energy_and_motion": "O 68%, Al 32%"}, {"frequency_cm-1": 431, "symmetry": "Bu", "allowed_in": "infrared", "gruneisen_parameter": 0.54, "slope_cm-1_per_GPa": 1.8, "kinetic_energy_and_motion": "Al 59%, O 40%"}, {"frequency_cm-1": 437, "symmetry": "Ag", "allowed_in": "Raman", "gruneisen_parameter": 0.59, "slope_cm-1_per_GPa": 1.9, "kinetic_energy_and_motion": "O 70%, Al 29%"}, {"frequency_cm-1": 438, "symmetry": "Bg", "allowed_in": "Raman", "gruneisen_parameter": 0.35, "slope_cm-1_per_GPa": 1.1, "kinetic_energy_and_motion": "O 72%, Al 27%"}, {"frequency_cm-1": 450, "symmetry": "Bu", "allowed_in": "infrared", "gruneisen_parameter": 1.12, "slope_cm-1_per_GPa": 3.9, "kinetic_energy_and_motion": "Al 59%, O 38%; stretches Al–O"}, {"frequency_cm-1": 456, "symmetry": "Au", "allowed_in": "infrared", "gruneisen_parameter": 0.72, "slope_cm-1_per_GPa": 2.5, "kinetic_energy_and_motion": "O 71%, Al 29%"}, {"frequency_cm-1": 488, "symmetry": "Ag", "allowed_in": "Raman", "gruneisen_parameter": 0.68, "slope_cm-1_per_GPa": 2.5, "kinetic_energy_and_motion": "O 70%, Al 30%"}, {"frequency_cm-1": 491, "symmetry": "Au", "allowed_in": "infrared", "gruneisen_parameter": 1.41, "slope_cm-1_per_GPa": 5.2, "kinetic_energy_and_motion": "O 63%, Al 37%; stretches Al–O"}, {"frequency_cm-1": 506, "symmetry": "Bu", "allowed_in": "infrared", "gruneisen_parameter": 1.12, "slope_cm-1_per_GPa": 4.3, "kinetic_energy_and_motion": "Al 73%, O 26%; stretches Al–O"}, {"frequency_cm-1": 518, "symmetry": "Bg", "allowed_in": "Raman", "gruneisen_parameter": 0.76, "slope_cm-1_per_GPa": 3.0, "kinetic_energy_and_motion": "Al 70%, O 30%; stretches Al–O"}, {"frequency_cm-1": 524, "symmetry": "Bg", "allowed_in": "Raman", "gruneisen_parameter": 1.47, "slope_cm-1_per_GPa": 5.8, "kinetic_energy_and_motion": "Al 52%, O 48%; stretches Al–O"}, {"frequency_cm-1": 527, "symmetry": "Ag", "allowed_in": "Raman", "gruneisen_parameter": 1.04, "slope_cm-1_per_GPa": 4.2, "kinetic_energy_and_motion": "O 75%, Al 25%"}, {"frequency_cm-1": 532, "symmetry": "Bu", "allowed_in": "infrared", "gruneisen_parameter": 0.94, "slope_cm-1_per_GPa": 3.8, "kinetic_energy_and_motion": "O 65%, Al 34%"}, {"frequency_cm-1": 539, "symmetry": "Au", "allowed_in": "infrared", "gruneisen_parameter": 0.76, "slope_cm-1_per_GPa": 3.1, "kinetic_energy_and_motion": "Al 67%, O 33%"}, {"frequency_cm-1": 553, "symmetry": "Ag", "allowed_in": "Raman", "gruneisen_parameter": 1.13, "slope_cm-1_per_GPa": 4.8, "kinetic_energy_and_motion": "O 67%, Al 33%; stretches Al–O"}, {"frequency_cm-1": 572, "symmetry": "Bu", "allowed_in": "infrared", "gruneisen_parameter": 1.06, "slope_cm-1_per_GPa": 4.6, "kinetic_energy_and_motion": "Al 52%, O 48%; stretches Al–O"}, {"frequency_cm-1": 578, "symmetry": "Au", "allowed_in": "infrared", "gruneisen_parameter": 1.11, "slope_cm-1_per_GPa": 4.9, "kinetic_energy_and_motion": "O 68%, Al 30%; stretches Al–O"}, {"frequency_cm-1": 593, "symmetry": "Au", "allowed_in": "infrared", "gruneisen_parameter": 0.72, "slope_cm-1_per_GPa": 3.2, "kinetic_energy_and_motion": "O 59%, Al 35%"}, {"frequency_cm-1": 595, "symmetry": "Ag", "allowed_in": "Raman", "gruneisen_parameter": 0.94, "slope_cm-1_per_GPa": 4.3, "kinetic_energy_and_motion": "O 87%"}, {"frequency_cm-1": 600, "symmetry": "Bu", "allowed_in": "infrared", "gruneisen_parameter": 0.9, "slope_cm-1_per_GPa": 4.1, "kinetic_energy_and_motion": "O 74%, Al 16%"}, {"frequency_cm-1": 604, "symmetry": "Bg", "allowed_in": "Raman", "gruneisen_parameter": 0.98, "slope_cm-1_per_GPa": 4.5, "kinetic_energy_and_motion": "O 86%; stretches Al–O"}, {"frequency_cm-1": 629, "symmetry": "Bu", "allowed_in": "infrared", "gruneisen_parameter": 1.17, "slope_cm-1_per_GPa": 5.6, "kinetic_energy_and_motion": "Al 62%, O 37%; stretches Al–O"}, {"frequency_cm-1": 631, "symmetry": "Ag", "allowed_in": "Raman", "gruneisen_parameter": 1.02, "slope_cm-1_per_GPa": 4.9, "kinetic_energy_and_motion": "Al 52%, O 48%; stretches Al–O"}, {"frequency_cm-1": 637, "symmetry": "Bg", "allowed_in": "Raman", "gruneisen_parameter": 0.67, "slope_cm-1_per_GPa": 3.2, "kinetic_energy_and_motion": "Al 68%, O 32%; stretches Al–O"}, {"frequency_cm-1": 642, "symmetry": "Bu", "allowed_in": "infrared", "gruneisen_parameter": 1.27, "slope_cm-1_per_GPa": 6.2, "kinetic_energy_and_motion": "O 64%, Al 34%; stretches Al–O"}, {"frequency_cm-1": 660, "symmetry": "Bg", "allowed_in": "Raman", "gruneisen_parameter": 1.44, "slope_cm-1_per_GPa": 7.2, "kinetic_energy_and_motion": "O 58%, Al 41%; stretches Al–O"}, {"frequency_cm-1": 664, "symmetry": "Ag", "allowed_in": "Raman", "gruneisen_parameter": 0.8, "slope_cm-1_per_GPa": 4.0, "kinetic_energy_and_motion": "O 51%, Al 49%; stretches Al–O"}, {"frequency_cm-1": 681, "symmetry": "Ag", "allowed_in": "Raman", "gruneisen_parameter": 1.01, "slope_cm-1_per_GPa": 5.2, "kinetic_energy_and_motion": "O 98%"}, {"frequency_cm-1": 682, "symmetry": "Bu", "allowed_in": "infrared", "gruneisen_parameter": 1.01, "slope_cm-1_per_GPa": 5.2, "kinetic_energy_and_motion": "O 82%"}, {"frequency_cm-1": 693, "symmetry": "Bg", "allowed_in": "Raman", "gruneisen_parameter": 1.25, "slope_cm-1_per_GPa": 6.6, "kinetic_energy_and_motion": "O 78%, Al 22%; stretches Al–O"}, {"frequency_cm-1": 698, "symmetry": "Au", "allowed_in": "infrared", "gruneisen_parameter": 1.27, "slope_cm-1_per_GPa": 6.8, "kinetic_energy_and_motion": "O 78%, Al 22%; stretches Al–O"}, {"frequency_cm-1": 705, "symmetry": "Au", "allowed_in": "infrared", "gruneisen_parameter": 1.32, "slope_cm-1_per_GPa": 7.1, "kinetic_energy_and_motion": "O 71%, Al 27%; stretches Al–O"}, {"frequency_cm-1": 711, "symmetry": "Ag", "allowed_in": "Raman", "gruneisen_parameter": 1.4, "slope_cm-1_per_GPa": 7.6, "kinetic_energy_and_motion": "O 67%, Al 33%; stretches Al–O"}, {"frequency_cm-1": 722, "symmetry": "Ag", "allowed_in": "Raman", "gruneisen_parameter": 1.09, "slope_cm-1_per_GPa": 6.0, "kinetic_energy_and_motion": "O 58%, Al 42%; stretches Al–O"}, {"frequency_cm-1": 723, "symmetry": "Bu", "allowed_in": "infrared", "gruneisen_parameter": 1.19, "slope_cm-1_per_GPa": 6.5, "kinetic_energy_and_motion": "O 68%, Al 31%; stretches Al–O"}, {"frequency_cm-1": 759, "symmetry": "Au", "allowed_in": "infrared", "gruneisen_parameter": 0.93, "slope_cm-1_per_GPa": 5.4, "kinetic_energy_and_motion": "O 81%, Al 18%; stretches Al–O"}, {"frequency_cm-1": 767, "symmetry": "Bu", "allowed_in": "infrared", "gruneisen_parameter": 0.95, "slope_cm-1_per_GPa": 5.5, "kinetic_energy_and_motion": "O 80%, Al 20%; stretches Al–O"}, {"frequency_cm-1": 768, "symmetry": "Bg", "allowed_in": "Raman", "gruneisen_parameter": 0.91, "slope_cm-1_per_GPa": 5.3, "kinetic_energy_and_motion": "O 79%, Al 21%; stretches Al–O"}, {"frequency_cm-1": 806, "symmetry": "Ag", "allowed_in": "Raman", "gruneisen_parameter": 0.83, "slope_cm-1_per_GPa": 5.1, "kinetic_energy_and_motion": "O 80%, Al 20%; stretches Al–O"}, {"frequency_cm-1": 815, "symmetry": "Bg", "allowed_in": "Raman", "gruneisen_parameter": 0.77, "slope_cm-1_per_GPa": 4.8, "kinetic_energy_and_motion": "O 81%, Al 19%; stretches Al–O"}, {"frequency_cm-1": 823, "symmetry": "Au", "allowed_in": "infrared", "gruneisen_parameter": 0.88, "slope_cm-1_per_GPa": 5.5, "kinetic_energy_and_motion": "O 74%, Al 26%; stretches Al–O"}, {"frequency_cm-1": 833, "symmetry": "Ag", "allowed_in": "Raman", "gruneisen_parameter": 0.8, "slope_cm-1_per_GPa": 5.1, "kinetic_energy_and_motion": "O 72%, Al 28%; stretches Al–O"}, {"frequency_cm-1": 835, "symmetry": "Au", "allowed_in": "infrared", "gruneisen_parameter": 1.05, "slope_cm-1_per_GPa": 6.7, "kinetic_energy_and_motion": "O 79%, Al 21%; stretches Al–O"}, {"frequency_cm-1": 846, "symmetry": "Bu", "allowed_in": "infrared", "gruneisen_parameter": 0.71, "slope_cm-1_per_GPa": 4.5, "kinetic_energy_and_motion": "O 75%, Al 25%; stretches Al–O"}, {"frequency_cm-1": 851, "symmetry": "Bg", "allowed_in": "Raman", "gruneisen_parameter": 1.08, "slope_cm-1_per_GPa": 7.0, "kinetic_energy_and_motion": "O 74%, Al 26%; stretches Al–O"}, {"frequency_cm-1": 892, "symmetry": "Bg", "allowed_in": "Raman", "gruneisen_parameter": 0.81, "slope_cm-1_per_GPa": 5.5, "kinetic_energy_and_motion": "O 80%, Al 20%; stretches Al–O"}, {"frequency_cm-1": 912, "symmetry": "Ag", "allowed_in": "Raman", "gruneisen_parameter": 0.76, "slope_cm-1_per_GPa": 5.3, "kinetic_energy_and_motion": "O 79%, Al 21%; stretches Al–O"}, {"frequency_cm-1": 936, "symmetry": "Bu", "allowed_in": "infrared", "gruneisen_parameter": 0.74, "slope_cm-1_per_GPa": 5.3, "kinetic_energy_and_motion": "O 78%, Al 22%; stretches Al–O"}, {"frequency_cm-1": 939, "symmetry": "Au", "allowed_in": "infrared", "gruneisen_parameter": 0.74, "slope_cm-1_per_GPa": 5.3, "kinetic_energy_and_motion": "O 77%, Al 23%; stretches Al–O"}], "bulk_modulus_GPa": 131, "percent_change_of_axes_for_1_percent_of_volume": {"a": 0.42, "b": 0.31, "c": 0.29}}, "structure": {"cell": {"a": 15.602, "b": 11.342, "c": 5.053, "beta": 108.05}, "sites": [["Ba", "2a", 0, 0, 0], ["Ba", "4i", 0.2771, 0, 0.2565], ["Pt", "2b", 0, 0.5, 0], ["Al", "4h", 0, 0.3642, 0.5], ["Al", "8j", 0.1358, 0.2862, 0.1639], ["Al", "8j", 0.1471, 0.1399, 0.6602], ["O", "4i", 0.1068, 0, 0.5323], ["O", "4i", 0.4361, 0, 0.5933], ["O", "8j", 0.0702, 0.3741, 0.8804], ["O", "8j", 0.0856, 0.2549, 0.4328], ["O", "8j", 0.1382, 0.1515, 0.9976], ["O", "8j", 0.2385, 0.3562, 0.3082]], "relaxed_in": "r²SCAN", "starting_structure": "a guess, made by putting other elements into another crystal's structure, and relaxing or resizing it with learned potentials"}, "ground_state": {"method": "r²SCAN", "program": "dft", "energy_above_hull_meV_per_atom": 0, "magnetic_order": "none"}, "notes_on_the_results": {"notes": ["A separate calculation of its harmonic spectrum, by frozen waves, found no imaginary mode at its own wavevectors."]}, "run_times": {"this_property": ["r²SCAN relaxation in a fixed cell, 7 runs (34 atoms, 96 k-points): from 26 s (3 steps) to 39 s (5 steps) on 16 vCPUs (AMD EPYC), summing to 3.7 min.", "r²SCAN DFPT Γ-point phonons with their ground state, 3 runs (34 atoms, 24 k-points): 1.8 to 1.9 min each on 16 vCPUs (Intel Xeon), summing to 5.5 min.", "Together these used 2.4 vCPU-hours."]}}